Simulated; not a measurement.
{"formula": "VNi9Ga2", "space_group": "P4/mmm", "property": "magnetic ground state among collinear orders", "method": {"name": "r²SCAN", "program": "dft", "known_error": "On metals of V to Ni other than oxides and halides in our tests, it told rightly whether a magnet has a net moment or is an antiferromagnet in 82 of 96, made strong magnets' net moments 14% too large on average, and gave moments to 13 of 22 that have no magnetic order. Its competing phases and elements may have used any of our builds. Put on one zero, their energies agreed within 0.13 meV per atom in nine of ten, but about one magnetic run in fifty ended in another state."}, "notes": ["The moments are spins alone, and a site's is that within a sphere whose radius is about 0.4 of its atom's shortest bond.", "A label such as Ni1 counts that element's sites, in the structure's order.", "Moments that are too large can reverse the polarisation's sign, as they do in iron.", "In our tests r²SCAN made most magnetic metals' net moments too large, a few by over half. A weak moment can be several times too large, and even a large one may not be real."], "caution": "Some of these results are doubtful; see the notes after them.", "values": {"magnetic_order": "ferrimagnetic", "kind_of_order_is_decided_in_this_method": false, "net_moment_μB_per_formula_unit": 0.83, "magnetisation_T": 0.074, "site_moments_μB": {"V": -0.14, "Ni1": 0.04, "Ni2": 0.24, "Ni3": 0.19, "Ni4": 0.07}, "spin_polarisation_at_fermi_level_percent": -72, "list_of_orders": [{"order": "parallel spins on Ni2 and Ni3 with V opposed", "energy_meV_per_magnetic_atom": 0}, {"order": "spins opposed in all of the Ni3–Ni3 pairs at 6.99 Å", "energy_meV_per_magnetic_atom": 0.7}, {"order": "no moments", "energy_meV_per_magnetic_atom": 4.5}]}, "structure": {"cell": {"a": 3.535, "c": 10.528}, "sites": [["V", "1a", 0, 0, 0], ["Ni", "1c", 0.5, 0.5, 0], ["Ni", "2e", 0, 0.5, 0.5], ["Ni", "2h", 0.5, 0.5, 0.3321], ["Ni", "4i", 0, 0.5, 0.1623], ["Ga", "2g", 0, 0, 0.3342]], "relaxed_in": "r²SCAN", "starting_structure": "a calculated one, made by putting other elements into a structure from the Materials Project or the Crystallography Open Database and relaxing it with the learned potential PET-OMat"}, "ground_state": {"method": "r²SCAN", "program": "dft", "energy_above_hull_meV_per_atom": 0}, "notes_on_the_results": {"notes": ["By their coarse meshes of k-points, the list's energies can be several meV off.", "The polarisation is averaged over about 0.1 eV, and is negative since it favours the minority spin.", "The magnetic order is undecided, since the lowest states are too close to rank with confidence. One of them has opposed spins and no net moment, and the values are for another. Spins are parallel out to 3.54 Å, and opposed in all of the Ni3–V pairs at 4.30 Å and in none of the Ni2–Ni3 pairs at 4.33 Å. DFT often gives a metal weak moments that the real one lacks, so this one's may not be real.", "This is the lowest state found from 13 collinear starts. The list's distances and energies, per magnetic atom, are from rougher runs with fewer k-points, on the structure relaxed from parallel spins. With the full k-points, and relaxed only where that promised a gain, the best other state whose large spins aren't parallel lies 0.7 meV per magnetic atom higher. The atoms that count as magnetic here are all of the V and 4/9 of the Ni."]}}